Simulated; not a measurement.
{"title": "Selective deposition: a molecule's loss from a full layer of butanal on bare C54-TiSi₂(001), by H₂ [hydrogen]", "notation": "A star marks what is bound to the surface. Where an atom or a bond is called the face's, it may be the layer's.", "scope": "Only a few sorts of loss were searched, and “the by-product” is whatever leaves the layer. The co-reactant has to react within the layer. Any that splits elsewhere on the metal and diffuses in is left out. No other isomer of what leaves was searched.", "series": [{"series": "Selective deposition: a molecule's loss from a layer of butanal on each surface, by H₂ [hydrogen]", "what_changes": "the surface"}, {"series": "Selective deposition: a molecule's loss from a layer of each inhibitor on bare C54-TiSi₂(001), by H₂ [hydrogen]", "what_changes": "the inhibitor"}, {"series": "Selective deposition: a molecule's loss from a layer of butanal on bare C54-TiSi₂(001), by each co-reactant", "what_changes": "the co-reactant"}], "method": {"slab": "The slab was cut from the bulk crystal, with 4 atomic layers. The lowest 2 are held at the bulk's places. It carries a layer of C₄H₇O and H from butanal, held by O–Ti, C–Si and C–Ti bonds (butanal → C₄H₇O* + H*), with 6 in the cell, or 3.8 per nm². Learned potentials proposed that packing, and it's full by our own criterion. For each sort of loss up to three molecules were tried, from the half that the potential finds better held (or the nearest pairs, for a disulfide), and the easiest is given. A weaker one may go sooner, and the last ones later. For this record DFT relaxed all but the 48 held atoms of the slab's 174 (Ti₃₂Si₆₄C₂₄H₄₈O₆), in a periodic cell of 12.55 by 12.62 Å at 98° (1.57 nm²) that is 27.5 Å high.", "dft": "Plane-wave PAW DFT, with a cutoff of 540 eV (around which the plane waves fade out), a 2×2 mesh of k-points shifted from Γ by 0.5 and 0.5 of a step, Gaussian smearing of 0.2 eV and a dipole correction. Each gas is one molecule in a box, at the same cutoff. Structures were converged on r²SCAN+rVV10's own forces, to 0.03 eV/Å unless a doubt says otherwise, by our optimiser, in which a learned potential only chooses the next point. Each energy is then a single point with a search for lower electronic states, magnetic ones included.", "search_for_poses": "The bound state is the lowest unreacted one that the searches for reactions met, so only places near the reacting sites were tried.", "search_for_reactions": "The sorts of reaction were chosen by rule, from the molecule's groups and the face's sites. Each was searched with the potential PET-MAD (PET-MAD-S 1.6, learned from r²SCAN without spin), with D3(BJ) added, from many docked starts at a few sites of each kind, by climbing from half-made bonds and by driving them. DFT followed the likeliest paths of the likeliest sorts, going by their tops and by how firmly their products are held. A product is its own path's, and a lower one may lie at another site. No barrier was searched for between the gas, the bound state and a path's own start. A lower path, or another reaction altogether, may exist.", "warnings": "The optimiser's points go through the program's interface for dynamics, which can warn of a trajectory's energy whenever the search jumps to an unrelated structure. A real change of electronic state at a given structure shows against its single point, and is then listed as a doubt.", "states": "All of these are r²SCAN+rVV10's, unless a key names another method. An atom's number is its place in the cell, and a bonded neighbour is any atom within about 1.3 times the sum of the covalent radii, which at a saddle can be a mere contact. Positions are those of the molecule and the atoms that hold it, with the vacuum along +z."}, "known_errors": ["This method's transition states missed our check against measurements: r²SCAN+rVV10 put 18 of 19, mostly of small molecules on silicon and metals, lower against the gas than experiments do, and was off by 0.38 eV on average (76% of their mean size, or 3.7 decades in a rate at 250 °C), and rev-vdW-DF2 by 0.30 eV (59%). A second check judged r²SCAN+rVV10's mean errors by pass marks that we fixed beforehand. Its measurements are mostly of small molecules, and its desorptions mostly of weakly bound ones, near 200 K. The 55 free-energy barriers to desorption from metals were 22% off, mostly too high, which passes, but is no better than guessing one value for all (rev-vdW-DF2 was 30% off, mostly too low, and misses). Without Au and Ag r²SCAN+rVV10's error is 32%, which would miss. The 31 on bare oxides and graphite were 18% off, which passes (rev-vdW-DF2 was 29% off, and misses). The 20 prefactors of desorption were 1.5 decades off, mostly too high, which only just passes, but is no better than guessing one value for all. The 16 free-energy barriers to a first reaction on metals were 26% off, mostly too low, which misses (rev-vdW-DF2 was 26% off, mostly too low, and misses). The 14 free-energy barriers to a layer's decomposition on metals were 51% off, mostly too high, which misses, and is no better than guessing one value for all (rev-vdW-DF2 was 50% off, and misses). The worst was four times too high, in a perfect layer that left its fragments no free site, and 3 more layers gave no value. The 10 chances that a precursor reacts at a collision were 4.2 decades off, too high in 8, which misses, and is no better than guessing one value for all (rev-vdW-DF2 was 4.0 decades off, too high in 8, and misses). About half of those references are our estimates from the dose that saturates a face, whereas the calculation is for its best site. The 12 chances that H₂ or CH₄ reacts at a collision with a metal were 1.6 decades off, too high in 12, which passes (rev-vdW-DF2 was 1.0 decades off, too high in 10, and passes). The 43 full layers' densities were 27% off, which misses. On metals the outcome was right for 42 of 43 molecules that react on heating, and 18 of 27 that leave whole, which misses. Another 5 of its slowest cases hadn't ended. No rate was checked for a precursor of Mo, Ru or Hf, on a native oxide, or for any precursor on a layer.", "Outside the rates, energies are electronic ones, extrapolated to no smearing, with no zero-point, thermal or entropy terms and no spin–orbit coupling. They hold for this slab and coverage, and the slab's size wasn't varied for this case.", "The layer is one small, perfect patch, and its neighbours' rearranging adds noise to every energy. A molecule beside a gap, a step or an earlier loss may go much sooner. One that has made further bonds to the face or to its neighbours, which this layer leaves out, may go much later.", "These are calculated steps on ideal slabs, and no forecast of whether or where a film grows, even where the methods agree. A rule that we built on such steps called 22 of 50 published cases of selective deposition rightly (44%), where always saying “no selectivity” gets 25.", "The TiSi₂(001) slab isn't in its lowest form. The values here count from the slab as it was prepared, unless they say otherwise. We didn't test whether a state has taken a lower form."], "other_sorts_that_were_searched": [{"sort": "the group's replacement by the co-reactant", "equation": "C₄H₇O* + H₂ → butanal + H*", "outcome": "It was dropped, as its product or the relaxed surface under it was unsound in DFT."}], "notes_on_the_results": {"doubts": ["This four-layer slab takes a slight (2×1) distortion, which is calculated and not a measured one.", "No bound state of the whole molecule was found."]}, "run_times": ["r²SCAN+rVV10 relaxation, with the learned potential PET-MAD choosing the steps, 5 runs (163 to 176 atoms): 104 to 559 s each on 16 vCPUs (AMD EPYC, Intel Xeon).", "r²SCAN+rVV10 single point, with a search for lower electronic states, 11 runs (163 to 176 atoms): 661 to 2,152 s each on 16 vCPUs (AMD EPYC, Intel Xeon).", "r²SCAN+rVV10 relaxation of a molecule in the DFT code, with the learned potential PET-MAD choosing the steps, 2 runs (2 to 13 atoms): 13 to 45 s each on 8 vCPUs (AMD EPYC).", "r²SCAN+rVV10 single point of a molecule in the DFT code, with a search for lower electronic states, 2 runs (2 to 13 atoms): 18 to 50 s each on 8 vCPUs (AMD EPYC, Intel Xeon).", "search for the step's paths with the learned potential PET-MAD and D3(BJ) (176 atoms): 7,990 s on 32 vCPUs (AMD EPYC).", "r²SCAN+rVV10 search for saddles and their ends in the DFT code, with the learned potential PET-MAD choosing the steps (176 atoms): 7,130 s on 16 vCPUs (AMD EPYC)."]}